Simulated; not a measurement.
{"formula": "InSe", "space_group": "R3m", "property": "a dopant's or impurity's charge states, levels and formation energy", "of": {"defect": "Si on Se's site", "site": ["Se", "3a", 0, 0, 0.4938]}, "series": ["Guests on Se's site in InSe (R3m)", "Si on Se's site in different crystals"], "results": {"r²SCAN+rVV10": {"method": {"name": "r²SCAN+rVV10 supercell at one k-point, searched from several starting structures in PBEsol, corrected for its size, and set against HSE06's band edges, with the energies of the states that are stable or nearly so from a larger supercell of 128 atoms at four k-points", "program": "VASP 6.6.1 for the supercells and the alignment of the band edges, and our DFT code for the host's permittivities, gap in HSE06 and competing phases, with our own scripts for the search, the relaxations and the size correction", "known_error": "As it's run here, against 16 measured levels of s and p elements on a site (12 in Si or Ge), this method was 0.09 eV off on average, or 7% of the gap (34% at worst), where guessing mid-gap is 31% off. That passed our mark. It gave no value for 2 more. The tests of the method as it's run here weren't blind: the calculation, and our rules for which values count, were refined after results on those cases had been seen, though nothing was fitted to them. Formation energies were checked only for 8 interstitial 3d metals in Si, and were 0.43 eV (16%) from measured ones on average, and mostly too low.", "formation_energies": "They are VASP's, all raised by 0.01 eV, which is our DFT code's difference from it on single points at a charge of −1, each with its own elements. That is because VASP's PAW files here are lighter."}, "values": {"host_band_gap_in_HSE06_eV": 1.16, "stable_charges": [0, -1], "further_charges_may_be_stable": true, "transition_levels": [{"charges": "0/-1", "above_valence_band_eV": null, "below_conduction_band_eV": null}], "formation_energy_with_fermi_level_at_valence_band_top_eV": {"0": null, "-1": 2.64, "-2": 3.83}, "formation_energy_with_fermi_level_in_mid_gap_eV": 2.06, "growth_for_these_energies": {"favours_the_defect": "most", "chemical_potentials_from_elements_at_0_K_eV": {"Si": 0.0, "Se": -1.31}, "in_equilibrium_with": ["elemental In", "elemental Si"]}, "unpaired_electrons": {"0": 0, "-1": 1}}, "bader_charges": {"method": "Bader's partition of r²SCAN+rVV10's density in our DFT code, on VASP's structures and spins, in units of e. They are usually much smaller than formal charges.", "by_the_cell's_charge": {"0": {"guest": -0.22, "atom_that_it_replaces": -0.77, "nearest_neighbours": [{"element": "In", "count": 3, "mean_charge": 0.59, "in_the_perfect_crystal": 0.77}]}, "−1": {"guest": -0.26, "atom_that_it_replaces": -0.77, "nearest_neighbours": [{"element": "In", "count": 3, "mean_charge": 0.56, "in_the_perfect_crystal": 0.77}]}}}, "second_code": {"method": "Our DFT code repeated the stable states in r²SCAN+rVV10 as single points on VASP's structures and spins, with its own PAW files and its own energies of the elements. It then searched each for a lower electronic state, with the spin free and the atoms held. The structures, the band edges, any change in a larger supercell and any hydrogen-like estimate are taken from the first calculation, so those aren't checked.", "formation_energy_from_the_elements_in_mid_gap": {"VASP_eV": 3.36, "dft_eV": 3.37, "difference_as_percent": 0.3}, "search_by_charge": {"0": "It found no state more than 0.05 eV lower.", "−1": "It found no state more than 0.05 eV lower."}}}, "HSE06": {"method": {"name": "HSE06 supercell at one k-point, with the atoms relaxed from where r²SCAN+rVV10 left them after a search in PBEsol, and corrected for its size, with r²SCAN+rVV10's changes of energy in a larger supercell of 128 atoms at four k-points", "program": "Our DFT code, after the semilocal runs in VASP 6.6.1, with our own scripts for the search, the relaxations and the size correction", "known_error": "As it's run here, against 18 measured levels of s and p elements on a site (13 in Si or Ge), this method was 0.08 eV off on average, or 9% of the gap (36% at worst), and mostly too high, where guessing mid-gap is 32% off. That passed our mark. The tests of the method as it's run here weren't blind: the calculation, and our rules for which values count, were refined after results on those cases had been seen, though nothing was fitted to them."}, "values": {"host_band_gap_eV": 1.15, "stable_charges": [0, -1], "further_charges_may_be_stable": true, "transition_levels": [{"charges": "0/-1", "above_valence_band_eV": 0.58, "below_conduction_band_eV": 0.57, "doubt": "One of its states may have a widely spread carrier, so it is less sure"}]}}, "DD-RSH-CAM": {"method": {"name": "DD-RSH-CAM supercell at one k-point, with the atoms relaxed from where r²SCAN+rVV10 left them after a search in PBEsol, and corrected for its size, with r²SCAN+rVV10's changes of energy in a larger supercell of 128 atoms at four k-points", "program": "Our DFT code, after the semilocal runs in VASP 6.6.1, with our own scripts for the search, the relaxations and the size correction", "known_error": "As it's run here, against 16 measured levels of s and p elements on a site (13 in Si or Ge), this method was 0.10 eV off on average, or 10% of the gap (42% at worst), and mostly too high, where guessing mid-gap is 31% off. That passed our mark. It gave no value for 2 more. The tests of the method as it's run here weren't blind: the calculation, and our rules for which values count, were refined after results on those cases had been seen, though nothing was fitted to them."}, "values": {"host_band_gap_eV": 1.45, "stable_charges": [0, -1, -2], "further_charges_may_be_stable": true, "transition_levels": [{"charges": "0/-1", "above_valence_band_eV": 0.7, "below_conduction_band_eV": 0.74}, {"charges": "-1/-2", "above_valence_band_eV": 1.32}]}}}, "formation_energy_from_the_elements_in_mid_gap": {"about": "The guest comes from its element at 0 K, and any atom that it replaces returns to its own, so no compound limits their chemical potentials. The Fermi level is in the middle of HSE06's gap, and each method has its own lowest charge there. The elements have r²SCAN's structures and magnetic orders in each method, but for weak moments and moves worth under 0.05 eV, and any change that r²SCAN found in a larger supercell is added in each. Unless it's noted otherwise, the r²SCAN and rev-vdW-DF2 values are VASP's, shifted by our DFT code's difference from it on single points in r²SCAN. The HSE06 value comes from the same code and supercells as its levels, with no dispersion forces. The rev-vdW-DF2 value comes from single points in VASP on r²SCAN's structures and spins, at each charge within 0.5 eV of the lowest in r²SCAN. HSE06's and rev-vdW-DF2's formation energies haven't been checked against measurements. The charge in mid-gap is −1 in r²SCAN+rVV10, 0 in HSE06, −1 in rev-vdW-DF2.", "r²SCAN+rVV10": {"program": "VASP, shifted towards our DFT code", "charge": -1, "energy_eV": 3.37}, "HSE06": {"program": "our DFT code", "charge": 0, "energy_eV": 3.43, "by_charge_with_fermi_level_at_valence_band_top_eV": {"0": 3.43, "−1": 4.01}}, "rev-vdW-DF2": {"program": "VASP, shifted towards our DFT code", "charge": -1, "energy_eV": 3.01}, "agreement": {"on_the_sign": "they agree", "spread_eV": 0.42}}, "explaining_quantities": {"about": "These are for the first supercell, and the charges that came out stable, except those whose energy is only an estimate. Each functional relaxes from the last one's structure, and stops once it's predicted to gain under 8 meV more (16 in r²SCAN, after its first step), so distances may be a few hundredths of an Å off its own minimum, or still the last one's. One k-point can split bonds that should be equal, by as much as 6% for a soft centre in a narrow gap, and so a splitting of that size doesn't show a real distortion. A guest's move off its site may be false too. Orbitals are Kohn–Sham ones at the supercell's one k-point, which misses the band edges, and count from that functional's own valence-band top with no correction for the cell's charge, so they aren't transition levels. The nearest atoms needn't all be bonded.", "host_band_edges_on_r²SCAN+rVV10's_structure_with_the_mean_potentials_aligned": {"r²SCAN+rVV10": {"valence_band_top_eV": 0.0, "conduction_band_bottom_eV": 0.79}, "HSE06": {"valence_band_top_eV": -0.2, "conduction_band_bottom_eV": 0.96}}, "host_static_permittivity_in_r²SCAN_principal_values": [7.6, 10.7, 10.7], "r²SCAN+rVV10": {"moments_and_shares": "within VASP's atomic spheres", "nearest_atoms_of_the_replaced_atom_Å": {"In": [2.65, 2.65, 2.65]}, "by_charge": {"0": {"is_settled": false, "nearest_atoms_Å": {"In": [2.53, 2.54, 2.54]}, "guest_off_its_site_Å": 0.11, "largest_move_of_a_host_atom_Å": 0.22, "the_cell's_moment_μB": 0, "highest_filled_orbital": {"eV": -0.4, "percent_on_the_guest": 6}, "lowest_empty_orbital": {"eV": 0.46, "percent_on_the_guest": 25}}, "-1": {"nearest_atoms_Å": {"In": [2.55, 2.56, 2.56]}, "guest_off_its_site_Å": 0.2, "largest_move_of_a_host_atom_Å": 0.26, "the_cell's_moment_μB": 1, "highest_filled_orbital": {"eV": 0.17, "percent_on_the_guest": 14}, "lowest_empty_orbital": {"eV": 0.79, "percent_on_the_guest": 24}}}}, "HSE06": {"moments_and_shares": "Hirshfeld's and Voronoi's, in our DFT code", "nearest_atoms_of_the_replaced_atom_Å": {"In": [2.64, 2.64, 2.64]}, "by_charge": {"0": {"nearest_atoms_Å": {"In": [2.53, 2.54, 2.54]}, "guest_off_its_site_Å": 0.2, "largest_move_of_a_host_atom_Å": 0.22, "the_cell's_moment_μB": 0, "highest_filled_orbital": {"percent_on_the_guest": 7}, "lowest_empty_orbital": {"eV": 0.84, "percent_on_the_guest": 40}}, "-1": {"nearest_atoms_Å": {"In": [2.54, 2.55, 2.55]}, "largest_move_of_a_host_atom_Å": 0.23, "the_cell's_moment_μB": 1, "moment_on_the_guest_μB": 0.47, "highest_filled_orbital": {"eV": 0.22, "percent_on_the_guest": 23}, "lowest_empty_orbital": {"eV": 1.22, "percent_on_the_guest": 34}}}}, "DD-RSH-CAM": {"moments_and_shares": "Hirshfeld's and Voronoi's, in our DFT code", "nearest_atoms_of_the_replaced_atom_Å": {"In": [2.64, 2.64, 2.64]}, "by_charge": {"0": {"nearest_atoms_Å": {"In": [2.54, 2.55, 2.55]}, "largest_move_of_a_host_atom_Å": 0.22, "the_cell's_moment_μB": 0, "highest_filled_orbital": {"eV": -0.41, "percent_on_the_guest": 7}, "lowest_empty_orbital": {"eV": 1.09, "percent_on_the_guest": 40}}, "-1": {"nearest_atoms_Å": {"In": [2.55, 2.55, 2.55]}, "guest_off_its_site_Å": 0.13, "largest_move_of_a_host_atom_Å": 0.23, "the_cell's_moment_μB": 1, "moment_on_the_guest_μB": 0.46, "highest_filled_orbital": {"eV": 0.21, "percent_on_the_guest": 24}, "lowest_empty_orbital": {"eV": 1.45, "percent_on_the_guest": 34}}, "-2": {"nearest_atoms_Å": {"In": [2.57, 2.57, 2.58]}, "guest_off_its_site_Å": 0.48, "largest_move_of_a_host_atom_Å": 0.34, "the_cell's_moment_μB": 0, "highest_filled_orbital": {"percent_on_the_guest": 24}, "lowest_empty_orbital": {"eV": 2.4, "percent_on_the_guest": 1}}}}}, "structure": {"host": {"relaxed_in": "r²SCAN+rVV10", "relaxed_by": "our DFT code", "cell": {"a": 4.019, "c": 25.252}, "sites": [["In", "3a", 0, 0, 0], ["In", "3a", 0, 0, 0.1103], ["Se", "3a", 0, 0, 0.2832], ["Se", "3a", 0, 0, 0.4938]], "starting_structure": "a calculated one from the Materials Project"}, "defect_in_r²SCAN+rVV10": {"supercell_vectors_Å": [[-8.038, 2.32, -8.417], [-2.01, -8.122, -8.417], [-10.048, 1.16, 8.417]], "the_16_nearest_atoms_from_the_guest_by_charge_Å": {"0, not settled": [["In", 0.0, -2.33, -0.98], ["In", -2.02, 1.18, -1.0], ["In", 2.04, 1.19, -0.95], ["Se", 0.0, -2.26, 3.1], ["Se", -1.98, 1.15, 3.12], ["Se", 2.01, 1.17, 3.12], ["Se", -2.03, 3.56, 0.14], ["Se", 2.07, -3.55, 0.12], ["Se", -4.12, 0.0, 0.12], ["Se", -2.06, -3.59, 0.11], ["Se", 4.15, 0.01, 0.12], ["Se", 2.08, 3.61, 0.1], ["In", 2.03, 1.18, -3.78], ["In", 0.01, -2.32, -3.82], ["In", -2.03, 1.2, -3.83], ["In", -4.0, -2.31, -1.15]], "-1": [["In", 0.01, -2.22, -1.27], ["In", 1.93, 1.13, -1.23], ["In", -1.91, 1.13, -1.28], ["Se", -1.99, 1.16, 2.8], ["Se", 0.01, -2.3, 2.81], ["Se", 2.03, 1.16, 2.81], ["Se", -2.02, 3.56, -0.19], ["Se", -4.1, 0.0, -0.21], ["Se", 2.08, -3.54, -0.19], ["Se", -2.04, -3.58, -0.21], ["Se", 4.14, 0.0, -0.19], ["Se", 2.07, 3.59, -0.19], ["In", 2.03, 1.18, -4.06], ["In", 0.02, -2.32, -4.09], ["In", -2.0, -1.15, 4.1], ["In", 0.02, 2.32, 4.09]]}}}, "notes": {"on all the methods": ["Charges from 0 to −2 were calculated, in a supercell of 48 atoms whose images lie 11.9 Å apart. There, at one mean-value k-point, away from Γ, VASP relaxed 50 defect structures with PBEsol, and then, with r²SCAN+rVV10, the best at each charge that the defect held. A relaxation stops, often at its first step in the second functional, once it is predicted to gain under 4 meV more in the first or 8 meV in the second (16 after its first step), and that gain is counted. One that runs out of steps may have up to 50 meV left. The size correction (after Kumagai and Oba) uses a static permittivity of 7.6 to 10.7 by axis. Of the structures in PBEsol, 28 began from random distortions on the reported site, at charges of 0, −1 and −2, and one of these came to no usable end. Where PBEsol left other forms near the best there, the lowest few were relaxed in r²SCAN+rVV10 too. Last, two in PBEsol began from the best structure of a nearby charge. That stage found no clearly lower state that is counted. Since the first supercell's size can decide between close structures, one more of them, at a charge of 0, was relaxed in r²SCAN+rVV10 in a larger one too. No clearly lower state came of that. Each of two sites of Se had its own search through the charges. The numbers here are for the site Se2, on which the defect costs least in r²SCAN+rVV10, to within 0.05 eV, at a charge of 0.", "The levels on the other site are only for information, and are from r²SCAN+rVV10's energies in the first supercell, counted from HSE06's valence-band top. On Se1 it costs 0.03 eV less in mid-gap, and has (0/−1) at 0.23 eV, though not all of that is settled.", "Only the nearest neighbours are listed, so longer bonds may be left out.", "An element's sites are numbered in the order in which the structure lists them.", "Every value leaves out spin–orbit coupling, which in r²SCAN+rVV10 narrows the host's gap by 0.02 eV (3%).", "The host was relaxed with its symmetry kept. On a coarser k-mesh that both codes took, VASP's gap with the supercell's PAW files differs from our DFT code's in HSE06 by −0.017 eV (−1.5%), and in DD-RSH-CAM by −0.008 eV (−0.5%).", "DD-RSH-CAM's share of exact exchange comes from the electronic permittivity in r²SCAN, and wasn't made self-consistent. Fitted to the screening in the random-phase approximation on r²SCAN's bands, its inverse range is 1.18 Å⁻¹.", "The search can still miss a lower structure. In 91 settled defects of a random sample, twelve further random starting structures at each charge that they held lowered the least energy at some Fermi level by over 0.1 eV in 11, in r²SCAN's first supercell. The median of those falls was 0.4 eV (17% of the gap), and the largest 1.9 eV. Counting unstable charges too, 27 of 424 states fell by over 0.1 eV. This record's values include no such further random structures.", "To scale any error here, 0.1 eV is 8.7% of this crystal's gap in HSE06. The tests and other runs of ours that the methods' notes cite mostly used earlier builds of the programs."], "on r²SCAN+rVV10": ["Aligned by the mean electrostatic potential, HSE06's valence-band top lies 0.20 eV below r²SCAN+rVV10's, and its conduction-band bottom 0.17 eV above r²SCAN+rVV10's, whose gap is 0.79 eV with the supercell's settings. Unless it is said below, a deep level stays put while those edges move, so its depth changes by that edge's shift.", "With r²SCAN+rVV10, VASP also relaxed the states that are stable or nearly so in a larger supercell, of 128 atoms whose images lie 16.1 Å apart, and corrected them likewise. That changed their energies by +0.10 eV at 0, +0.04 eV at −1 and +0.07 eV at −2. In that cell they and the perfect crystal were last relaxed with four k-points in place of one, which by itself changed their energies by up to 0.02 eV, except that a state with a trapped or a widely spread carrier kept one, and takes that change from a state without it. The results include those changes, while the structures and the relaxation that follows a capture are the first cell's. Any other charge takes the change of the nearest one that was repeated. Counting from the valence-band top, the first cell alone gave (0/−1) at 0.23 eV. Not all of that is settled.", "At a charge of 0 the hole has a wide orbital made of the band's own states, so that hole's energy is counted from the valence-band top, and moves with it from r²SCAN to HSE06. It isn't clear whether one of its orbitals shifts with a band edge from r²SCAN to HSE06, which leaves its acceptor level (between 0.18 and 0.57 eV above the valence-band top) unsettled.", "At a charge of −1, with one unpaired electron and 38% of the atoms' spin on one Si, it has 3 In at 2.56 Å, where Se had 3 In at 2.64 Å. At a charge of 0, it has 3 In at 2.54 Å, where Se had 3 In at 2.64 Å.", "At a charge of 0 the defect can capture an electron from the conduction-band bottom, which frees 0.98 eV. Its luminescence isn't settled, since its level (0/−1) turns on whether one of its orbitals moves with a band edge, which is in doubt, so these numbers are only for information. The atoms then move, by 3.1 amu^½ Å in mass-weighted distance, and give 0.12 eV to phonons, so the emission peaks at 0.86 eV. Of that relaxation, 0.05 eV is the correction for the cell's size, mostly for the ions' polarisation beyond it. The motion and its forces are only those within the cell. They relax too little within the cell for the phonons' energy to be told from noise, but by a classical estimate the band is 0.19 eV wide at half its height at 300 K. As it came, that energy is 18 meV, for a Huang–Rhys factor of 6.7, which is only for information. The two states' parabolas cross 1.5 eV up, which is the classical barrier to capture without light. Any error in HSE06's gap passes into these energies.", "No run was made at a positive charge, since the search stops where PBEsol shows no level of the defect's own for more holes, so such a state isn't ruled out.", "These numbers aren't settled, and are only for information. With the Fermi level at the valence-band top, the formation energy came out at 2.46 eV at a charge of 0. Counted from the valence-band top, the runs put the level (0/−1) at 0.17 eV.", "The chemical potentials rest on energies at 0 K in r²SCAN+rVV10, by our DFT code, of the elements, the host and any competing phases, each relaxed within its symmetry and searched for lower magnetic states in small cells. Those phases were picked from lists of known and predicted crystals by earlier calculations and learned potentials' estimates, so one may have been missed. Unmeasured cells that seem to be only the host with a little of the guest weren't counted."], "on HSE06": ["Our DFT code then relaxed the perfect cell and three of the defect's structures in HSE06, on the same lattice but without dispersion forces. The perfect cell's atoms moved by up to 0.02 Å, which gained 0.04 eV, and the defect's structures were given the same moves beforehand. The valence-band top and the gap of 1.15 eV are HSE06's by our DFT code for the crystal's own cell, whose atoms were relaxed likewise, but on a k-mesh and with its symmetry kept. That narrowed the gap by 0.01 eV.", "At each structure's end our DFT code searched for a lower electronic state, with the net spin free. The atoms were held in that search, so it can miss a state that is lower only once they have moved. For the states that count it found none more than 0.03 eV lower.", "With r²SCAN+rVV10, VASP also relaxed the states that are stable or nearly so in a larger supercell, of 128 atoms whose images lie 16.1 Å apart, and corrected them likewise. That changed their energies by +0.10 eV at 0, +0.04 eV at −1 and +0.07 eV at −2. In that cell they and the perfect crystal were last relaxed with four k-points in place of one, which by itself changed their energies by up to 0.02 eV, except that a state with a trapped or a widely spread carrier kept one, and takes that change from a state without it. HSE06 wasn't run in that cell, and its energies at those charges are given the same changes. Any other charge takes the change of the nearest one that was repeated.", "As the Fermi level rises through the gap, the defect's charge goes from 0 to −1. (0/−1) lies 0.58 eV above the valence-band top and 0.57 eV below the conduction-band bottom. No positive state was found to be stable in the gap.", "Counting from the valence-band top, the study from r²SCAN+rVV10's energies, in HSE06's gap of 1.16 eV on r²SCAN's structure, has (0/−1) at 0.18 eV. Not all of that study's levels are settled.", "At a charge of −1, with one unpaired electron and 46% of the atoms' spin on one Si, it has 3 In at 2.54 Å, where Se had 3 In at 2.63 Å. At a charge of 0, it has 3 In at 2.54 Å, where Se had 3 In at 2.63 Å.", "The defect's own relaxation in HSE06 gained 0.03 eV at 0, 0.02 eV at −1 and 0.00 eV at −2.", "The following capture's numbers are only for information, and aren't settled, since a carrier has a wide orbital, which so small a cell confines. At a charge of −1 the defect can capture a hole from the valence-band top, which frees 0.58 eV. The atoms then move, by 3.3 amu^½ Å in mass-weighted distance, and give 0.19 eV to phonons, so the emission peaks at 0.38 eV. Of that relaxation, 0.05 eV is the correction for the cell's size, mostly for the ions' polarisation beyond it. The motion and its forces are only those within the cell. By the forces that set off that motion, the phonons' mean energy is 15 meV, and so the Huang–Rhys factor is 13. That makes the band 0.13 eV wide at half its height in the cold, and 0.24 eV at 300 K. The two states' parabolas cross 0.19 eV up, which is the classical barrier to capture without light. Any error in HSE06's gap passes into these energies.", "No run was made at a positive charge, since the search stops where PBEsol shows no level of the defect's own for more holes, so such a state isn't ruled out."], "on DD-RSH-CAM": ["Our DFT code then relaxed the perfect cell and three of the defect's structures in DD-RSH-CAM, on the same lattice but without dispersion forces. The perfect cell's atoms moved by up to 0.01 Å, which gained 0.04 eV, and the defect's structures were given the same moves beforehand. The valence-band top and the gap of 1.45 eV are DD-RSH-CAM's by our DFT code for the crystal's own cell, whose atoms were relaxed likewise, but on a k-mesh and with its symmetry kept. That narrowed the gap by 0.03 eV. DD-RSH-CAM's share of exact exchange falls from 100% at short range to 14% at long range, which is the inverse of the crystal's electronic permittivity, and is half way between at 0.4 Å.", "At each structure's end our DFT code searched for a lower electronic state, with the net spin free. The atoms were held in that search, so it can miss a state that is lower only once they have moved. For the states that count it found none more than 0.03 eV lower.", "With r²SCAN+rVV10, VASP also relaxed the states that are stable or nearly so in a larger supercell, of 128 atoms whose images lie 16.1 Å apart, and corrected them likewise. That changed their energies by +0.10 eV at 0, +0.04 eV at −1 and +0.07 eV at −2. In that cell they and the perfect crystal were last relaxed with four k-points in place of one, which by itself changed their energies by up to 0.02 eV, except that a state with a trapped or a widely spread carrier kept one, and takes that change from a state without it. DD-RSH-CAM wasn't run in that cell, and its energies at those charges are given the same changes. Any other charge takes the change of the nearest one that was repeated.", "As the Fermi level rises through the gap, the defect's charge goes from 0 to −1, then −2. (0/−1) lies 0.70 eV above the valence-band top and 0.74 eV below the conduction-band bottom. (−1/−2) lies 1.32 eV above the valence-band top and 0.12 eV below the conduction-band bottom. No positive state was found to be stable in the gap.", "Counting from the valence-band top, the study from r²SCAN+rVV10's energies, in HSE06's gap of 1.2 eV, has (0/−1) at 0.18 eV. That puts (0/−1) 0.98 eV below HSE06's conduction-band bottom. Not all of that study's levels are settled.", "At a charge of −2, it has 3 In at 2.57 Å, where Se had 3 In at 2.63 Å, and lies 0.5 Å off the site. At a charge of −1, with one unpaired electron and 46% of the atoms' spin on one Si, it has 3 In at 2.55 Å, where Se had 3 In at 2.63 Å. At a charge of 0, it has 3 In at 2.54 Å, where Se had 3 In at 2.63 Å.", "The defect's own relaxation in DD-RSH-CAM gained 0.03 eV at 0, 0.02 eV at −1 and 0.01 eV at −2.", "At a charge of 0 the defect can capture an electron from the conduction-band bottom, which frees 0.74 eV. The atoms then move, by 3.4 amu^½ Å in mass-weighted distance, and give 0.19 eV to phonons, so the emission peaks at 0.55 eV. Of that relaxation, 0.05 eV is the correction for the cell's size, mostly for the ions' polarisation beyond it. The motion and its forces are only those within the cell. By the forces that set off that motion, the phonons' mean energy is 17 meV, and so the Huang–Rhys factor is 11. That makes the band 0.13 eV wide at half its height in the cold, and 0.24 eV at 300 K. The two states' parabolas cross 0.40 eV up, which is the classical barrier to capture without light. Any error in DD-RSH-CAM's gap passes into these energies. Stiff modes rule the phonons' mean energy, so the Huang–Rhys factor is a lower bound. This hybrid's light, as it's calculated here, wasn't checked against measurement. This capture's relaxation rests on one k-point in the first supercell, and has no usable check on more. ", "No run was made at a positive charge, since the search stops where PBEsol shows no level of the defect's own for more holes, so such a state isn't ruled out. That near the conduction-band bottom, and at so high a charge, (−1/−2) may not lie in the gap at all, given the error of the correction for the cell's size."]}, "run_times": ["HSE06 single point, with a search for lower states, in our DFT code, 2 runs (48 atoms): 106 to 154 s each on 8 vCPUs (AMD EPYC).", "HSE06 relaxation, with a search for lower states, in our DFT code, 4 runs (48 atoms): 122 to 1,366 s each on 8 vCPUs (AMD EPYC, Intel Xeon).", "HSE06 band edges of the host in our DFT code (4 atoms): 7 s on 16 vCPUs (AMD EPYC).", "HSE06 relaxation of the host's own cell in our DFT code (4 atoms): 19 s on 8 vCPUs (Intel Xeon).", "HSE06 band edges of the host in our DFT code (4 atoms): 14 s on 8 vCPUs (Intel Xeon).", "DD-RSH-CAM single point, with a search for lower states, in our DFT code, 2 runs (48 atoms): 212 to 244 s each on 8 vCPUs (AMD EPYC).", "DD-RSH-CAM relaxation, with a search for lower states, in our DFT code, 4 runs (48 atoms): 170 to 452 s each on 8 vCPUs (AMD EPYC).", "DD-RSH-CAM band edges of the host in our DFT code (4 atoms): 10 s on 16 vCPUs (AMD EPYC).", "DD-RSH-CAM relaxation of the host's own cell in our DFT code (4 atoms): 23 s on 8 vCPUs (Intel Xeon).", "DD-RSH-CAM band edges of the host in our DFT code (4 atoms): 13 s on 8 vCPUs (AMD EPYC).", "HSE06 single point of a reference in our DFT code, 2 runs (2 to 3 atoms): 7 to 17 s each on 8 vCPUs (AMD EPYC).", "r²SCAN+rVV10 single point, with a search for lower states, in our DFT code, 3 runs (48 atoms): 53 to 464 s each on 8 vCPUs (AMD EPYC, Intel Xeon).", "r²SCAN+rVV10 single point of a reference in our DFT code, 2 runs (2 to 3 atoms): 3 s each on 8 vCPUs (AMD EPYC)."]}